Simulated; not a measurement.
{"title": "The resistivity that Al5W's own point defects add", "method": "Plane-wave PAW DFT, at 570 eV with a Fermi–Dirac smearing of 0.1 eV. In a small cell of 96 sites, r²SCAN relaxed each defect from one or more shaken starts with no symmetry, and the lowest end was searched for lower electronic and magnetic states in each functional but LAK, which is run without spin, and only where r²SCAN finds no moment. A moment that gains under 0.01 eV is dropped. That form, and up to two within 0.2 eV of it, were then relaxed with their symmetry held in a large cell of 216 sites at the crystal's own lattice, which chose between them. The resistivity is that of a lone defect in the infinite metal, to all orders in the large cell's self-consistent potential (on 3×3×3 k-points), and is averaged over its equivalent sites and orientations. One at.% is one defect for each 100 of the crystal's atoms. PBEsol, RPBE and LAK take the same structure, scaled to their own volume of the crystal. It's the cold, dilute limit, with no phonons, clusters or Kondo effect, and with no spin–orbit coupling unless that is named.", "our tests": "In our r²SCAN tests on about ten symmetric defects in six good metals, a denser mesh or a smearing of 0.04 eV changed the resistivity by at most 2%, and a cell of half the size by at most 4% (or 5% for one very weak scatterer). On 28 impurities' places, about twice as many fresh starts of the same kinds found nothing lower by more than about 0.01 eV, but other kinds of start often did. The functionals' spread is no bound on the error.", "lab check": "This method passed its lab check on elemental metals. The main method differed from the measured residual resistivities of 67 solutes and vacancies, in 12 elemental metals, by 30% on average, where our limit for passing is 35%. The 6 vacancies were off by a factor of 1.6 on average (5 too high), and the 12 solutes in cobalt by a factor of 1.6 on average (11 too low). The worst was a magnetic solute, too low by a factor of 4.9 in r²SCAN, but within a quarter in three other functionals. The main method differed from 6 less certain values, among them Ru's only two, by a factor of 2.3 on average. We found no measurement for Rh, Ir or a compound.", "host": {"formula": "Al5W", "structure": "space group P6_322", "space group": "P6_322 (182)", "a, b and c in r²SCAN, Å": [4.869, 4.869, 8.835]}, "defects": [{"defect": "Al begun between the sites, with a host atom displaced", "the added resistivity in the dilute limit, in µΩ·cm per at.%, as a mean over directions": {"r²SCAN": 14.5, "PBEsol": 14.1, "RPBE": 14.5, "LAK": 14.6}, "the methods' range, as % of their mean": 3, "that resistivity along each axis, in r²SCAN": {"a": 12.5, "c": 18.6}, "that resistivity from the small cell, in r²SCAN": {"relaxed": 18.0, "relaxed, with spin–orbit coupling": 18.7}, "the relaxed defect, in r²SCAN": {"nearest atoms' distances from it, Å (and those of their sites in the perfect crystal)": ["1 Al at 2.36 (0.61)", "1 Al at 2.50 (2.29)", "1 Al at 2.54 (2.35)", "1 Al at 2.61 (2.48)", "1 Al at 2.62 (2.56)", "1 Al at 2.72 (2.70)", "1 Al at 2.73 (2.73)", "1 W at 2.83 (2.92)", "1 W at 2.87 (2.93)"], "largest move of a host atom, Å": 1.78, "swelling of the crystal at a fixed number of sites, Å³, from the stress": 22.6}, "search": {"starts": 4, "of which ended in this form": 1, "next lowest ends, in r²SCAN": [{"eV higher, in the large cell": 0.0, "nearest atoms": {"Al": 6, "W": 2}, "shortest distance, Å": 2.28}]}, "doubts": ["Some of these results are doubtful; see the notes after them."], "notes_on_the_results": {"doubts": ["Defects add very much in this crystal, as they do in semimetals. The value is only the slope at vanishing concentration, with the pure, cold crystal's Fermi level. A whole at.% would shift and blur the bands, and may add far less, as it may at room temperature.", "The small cell's value is 24% higher, so the large one's may not have converged.", "A host atom has moved 1.78 Å from its site, so the name says only how the defect began, and the method is less reliable for it.", "Its r²SCAN energy of formation is about 0.3 eV lower than in the small cell, and so may not have converged.", "Even the large cell's outer half moves by 0.03 Å (rms), where under 0.01 is usual, so the defect's resistivity and energy may depend on the cell.", "Another form lies within 0.04 eV, and may be the real one.", "In r²SCAN, PBEsol, RPBE and LAK the program warns that the defect's disturbance fills the supercell."]}}, {"defect": "W begun between the sites, with a host atom displaced", "the added resistivity in the dilute limit, in µΩ·cm per at.%, as a mean over directions": {"r²SCAN": 67.2, "PBEsol": 69.4, "RPBE": 70.1, "LAK": 66.3}, "the methods' range, as % of their mean": 6, "that resistivity along each axis, in r²SCAN": {"a": 60.2, "c": 81.1}, "that resistivity from the small cell, in r²SCAN": {"relaxed": 70.0, "relaxed, with spin–orbit coupling": 71.9}, "the relaxed defect, in r²SCAN": {"nearest atoms' distances from it, Å (and those of their sites in the perfect crystal)": ["1 Al at 2.35 (0.77)", "1 Al at 2.44 (2.06)", "1 Al at 2.54 (2.38)", "1 W at 2.56 (2.42)", "1 Al at 2.59 (2.60)", "1 Al at 2.66 (2.68)", "1 Al at 2.68 (2.67)", "1 Al at 2.72 (2.83)"], "largest move of a host atom, Å": 1.66, "swelling of the crystal at a fixed number of sites, Å³, from the stress": 26.9}, "search": {"starts": 8, "of which ended in this form": 1, "next lowest ends, in r²SCAN": [{"eV higher, in the large cell": 0.26, "nearest atoms": {"Al": 9, "W": 1}, "shortest distance, Å": 2.44}, {"eV higher, in the small cell": 0.49, "nearest atoms": {"Al": 8, "W": 1}, "shortest distance, Å": 2.34}, {"eV higher, in the small cell": 0.64, "nearest atoms": {"Al": 9, "W": 2}, "shortest distance, Å": 2.48}]}, "doubts": ["Some of these results are doubtful; see the notes after them."], "notes_on_the_results": {"doubts": ["Defects add very much in this crystal, as they do in semimetals. The value is only the slope at vanishing concentration, with the pure, cold crystal's Fermi level. A whole at.% would shift and blur the bands, and may add far less, as it may at room temperature.", "A host atom has moved 1.66 Å from its site, so the name says only how the defect began, and the method is less reliable for it.", "Even the large cell's outer half moves by 0.03 Å (rms), where under 0.01 is usual, so the defect's resistivity and energy may depend on the cell."]}}, {"defect": "a vacancy on the Al site 2b", "the added resistivity in the dilute limit, in µΩ·cm per at.%, as a mean over directions": {"r²SCAN": 10.8, "PBEsol": 10.7, "RPBE": 11.0, "LAK": 10.6}, "the methods' range, as % of their mean": 4, "that resistivity along each axis, in r²SCAN": {"a": 9.58, "c": 13.2}, "that resistivity from the small cell, in r²SCAN": {"relaxed": 13.3, "with the host's atoms left on their sites": 17.2, "relaxed, with spin–orbit coupling": 14.4}, "the relaxed defect, in r²SCAN": {"nearest atoms' distances from the empty site, Å (and those of their sites in the perfect crystal)": ["6 Al at 2.65 (2.75)", "3 Al at 2.73 (2.81)", "3 W at 2.92 (2.81)"], "largest move of a host atom, Å": 0.11, "swelling of the crystal at a fixed number of sites, Å³, from the stress": -3.2}, "search": {"starts": 1}, "doubts": ["Some of these results are doubtful; see the notes after them."], "notes_on_the_results": {"doubts": ["Defects add very much in this crystal, as they do in semimetals. The value is only the slope at vanishing concentration, with the pure, cold crystal's Fermi level. A whole at.% would shift and blur the bands, and may add far less, as it may at room temperature.", "The small cell's value is 23% higher, so the large one's may not have converged.", "In r²SCAN, PBEsol, RPBE and LAK the program warns that the defect's disturbance fills the supercell."]}}, {"defect": "a vacancy on the Al site 2d", "the added resistivity in the dilute limit, in µΩ·cm per at.%, as a mean over directions": {"r²SCAN": 16.7, "PBEsol": 16.7, "RPBE": 16.8, "LAK": 15.7}, "the methods' range, as % of their mean": 7, "that resistivity along each axis, in r²SCAN": {"a": 15.5, "c": 19.2}, "that resistivity from the small cell, in r²SCAN": {"relaxed": 19.2, "with the host's atoms left on their sites": 27.1, "relaxed, with spin–orbit coupling": 19.9}, "the relaxed defect, in r²SCAN": {"nearest atoms' distances from the empty site, Å (and those of their sites in the perfect crystal)": ["6 Al at 2.65 (2.74)", "3 Al at 2.71 (2.81)", "3 W at 2.92 (2.81)"], "largest move of a host atom, Å": 0.11, "swelling of the crystal at a fixed number of sites, Å³, from the stress": -3.5}, "search": {"starts": 1}, "doubts": ["Some of these results are doubtful; see the notes after them."], "notes_on_the_results": {"doubts": ["Defects add very much in this crystal, as they do in semimetals. The value is only the slope at vanishing concentration, with the pure, cold crystal's Fermi level. A whole at.% would shift and blur the bands, and may add far less, as it may at room temperature."]}}, {"defect": "a vacancy on the Al site 6g", "the added resistivity in the dilute limit, in µΩ·cm per at.%, as a mean over directions": {"r²SCAN": 11.5, "PBEsol": 11.5, "RPBE": 11.5, "LAK": 11.2}, "the methods' range, as % of their mean": 3, "that resistivity along each axis, in r²SCAN": {"a": 11.1, "c": 12.2}, "that resistivity from the small cell, in r²SCAN": {"relaxed": 15.6, "with the host's atoms left on their sites": 25.3, "relaxed, with spin–orbit coupling": 16.4}, "the relaxed defect, in r²SCAN": {"nearest atoms' distances from the empty site, Å (and those of their sites in the perfect crystal)": ["2 Al at 2.62 (2.75)", "2 Al at 2.64 (2.74)", "2 Al at 2.66 (2.79)", "2 Al at 2.69 (2.79)", "2 Al at 2.83 (2.84)", "2 W at 2.84 (2.74)"], "largest move of a host atom, Å": 0.14, "swelling of the crystal at a fixed number of sites, Å³, from the stress": -4.0}, "search": {"starts": 1}, "doubts": ["Some of these results are doubtful; see the notes after them."], "notes_on_the_results": {"doubts": ["Defects add very much in this crystal, as they do in semimetals. The value is only the slope at vanishing concentration, with the pure, cold crystal's Fermi level. A whole at.% would shift and blur the bands, and may add far less, as it may at room temperature.", "The small cell's value is 36% higher, so the large one's may not have converged."]}}, {"defect": "a vacancy on the W site", "the added resistivity in the dilute limit, in µΩ·cm per at.%, as a mean over directions": {"r²SCAN": 105.0, "PBEsol": 108.0, "RPBE": 110.0, "LAK": 103.0}, "the methods' range, as % of their mean": 7, "that resistivity along each axis, in r²SCAN": {"a": 97.2, "c": 122.0}, "that resistivity from the small cell, in r²SCAN": {"relaxed": 106.0, "with the host's atoms left on their sites": 106.0, "relaxed, with spin–orbit coupling": 108.0}, "the relaxed defect, in r²SCAN": {"nearest atoms' distances from the empty site, Å (and those of their sites in the perfect crystal)": ["6 Al at 2.71 (2.74)", "6 Al at 2.85 (2.81)"], "largest move of a host atom, Å": 0.06, "swelling of the crystal at a fixed number of sites, Å³, from the stress": 1.7}, "search": {"starts": 1}, "doubts": ["Some of these results are doubtful; see the notes after them."], "notes_on_the_results": {"doubts": ["Defects add very much in this crystal, as they do in semimetals. The value is only the slope at vanishing concentration, with the pure, cold crystal's Fermi level. A whole at.% would shift and blur the bands, and may add far less, as it may at room temperature."]}}, {"defect": "Al on the W site", "the added resistivity in the dilute limit, in µΩ·cm per at.%, as a mean over directions": {"r²SCAN": 111.0, "PBEsol": 111.0, "RPBE": 114.0, "LAK": 111.0}, "the methods' range, as % of their mean": 3, "that resistivity along each axis, in r²SCAN": {"a": 91.2, "c": 151.0}, "that resistivity from the small cell, in r²SCAN": {"relaxed": 114.0, "with the host's atoms left on their sites": 111.0, "relaxed, with spin–orbit coupling": 115.0}, "the relaxed defect, in r²SCAN": {"nearest atoms' distances from it, Å (and those of their sites in the perfect crystal)": ["6 Al at 2.77 (2.74)", "3 Al at 2.87 (2.81)", "3 Al at 2.89 (2.81)"], "largest move of a host atom, Å": 0.08, "swelling of the crystal at a fixed number of sites, Å³, from the stress": 6.3}, "search": {"starts": 1}, "doubts": ["Some of these results are doubtful; see the notes after them."], "notes_on_the_results": {"doubts": ["Defects add very much in this crystal, as they do in semimetals. The value is only the slope at vanishing concentration, with the pure, cold crystal's Fermi level. A whole at.% would shift and blur the bands, and may add far less, as it may at room temperature."]}}, {"defect": "W on the Al site 2b", "the added resistivity in the dilute limit, in µΩ·cm per at.%, as a mean over directions": {"r²SCAN": 53.5, "PBEsol": 55.3, "RPBE": 55.4, "LAK": 50.9}, "the methods' range, as % of their mean": 8, "that resistivity along each axis, in r²SCAN": {"a": 46.4, "c": 67.6}, "that resistivity from the small cell, in r²SCAN": {"relaxed": 51.9, "with the host's atoms left on their sites": 52.0, "relaxed, with spin–orbit coupling": 54.3}, "the relaxed defect, in r²SCAN": {"nearest atoms' distances from it, Å (and those of their sites in the perfect crystal)": ["6 Al at 2.75 (2.75)", "3 W at 2.82 (2.81)", "3 Al at 2.83 (2.81)"], "largest move of a host atom, Å": 0.05, "swelling of the crystal at a fixed number of sites, Å³, from the stress": -0.3}, "search": {"starts": 1}, "doubts": ["Some of these results are doubtful; see the notes after them."], "notes_on_the_results": {"doubts": ["Defects add very much in this crystal, as they do in semimetals. The value is only the slope at vanishing concentration, with the pure, cold crystal's Fermi level. A whole at.% would shift and blur the bands, and may add far less, as it may at room temperature."]}}, {"defect": "W on the Al site 2d", "the added resistivity in the dilute limit, in µΩ·cm per at.%, as a mean over directions": {"r²SCAN": 69.5, "PBEsol": 73.4, "RPBE": 73.4, "LAK": 65.5}, "the methods' range, as % of their mean": 11, "that resistivity along each axis, in r²SCAN": {"a": 67.9, "c": 72.7}, "that resistivity from the small cell, in r²SCAN": {"relaxed": 70.0, "with the host's atoms left on their sites": 68.9, "relaxed, with spin–orbit coupling": 72.2}, "the relaxed defect, in r²SCAN": {"nearest atoms' distances from it, Å (and those of their sites in the perfect crystal)": ["6 Al at 2.72 (2.74)", "3 W at 2.76 (2.81)", "3 Al at 2.82 (2.81)"], "largest move of a host atom, Å": 0.05, "swelling of the crystal at a fixed number of sites, Å³, from the stress": 1.7}, "search": {"starts": 1}, "doubts": ["Some of these results are doubtful; see the notes after them."], "notes_on_the_results": {"doubts": ["Defects add very much in this crystal, as they do in semimetals. The value is only the slope at vanishing concentration, with the pure, cold crystal's Fermi level. A whole at.% would shift and blur the bands, and may add far less, as it may at room temperature."]}}, {"defect": "W on the Al site 6g", "the added resistivity in the dilute limit, in µΩ·cm per at.%, as a mean over directions": {"r²SCAN": 82.7, "PBEsol": 86.0, "RPBE": 87.7, "LAK": 80.8}, "the methods' range, as % of their mean": 8, "that resistivity along each axis, in r²SCAN": {"a": 75.5, "c": 97.1}, "that resistivity from the small cell, in r²SCAN": {"relaxed": 80.2, "with the host's atoms left on their sites": 88.1, "relaxed, with spin–orbit coupling": 82.4}, "the relaxed defect, in r²SCAN": {"nearest atoms' distances from it, Å (and those of their sites in the perfect crystal)": ["1 W at 2.63 (2.59)", "1 Al at 2.66 (2.58)", "1 Al at 2.69 (2.69)", "1 Al at 2.70 (2.67)", "1 Al at 2.72 (2.73)", "1 Al at 2.74 (2.82)", "1 Al at 2.79 (2.81)", "1 Al at 2.80 (2.83)", "1 Al at 2.82 (2.83)", "1 Al at 2.83 (2.96)", "1 Al at 2.85 (2.93)", "1 W at 3.07 (2.95)"], "largest move of a host atom, Å": 0.13, "distance from the site's middle, Å": 0.22, "swelling of the crystal at a fixed number of sites, Å³, from the stress": 1.6}, "search": {"starts": 1}, "doubts": ["Some of these results are doubtful; see the notes after them."], "notes_on_the_results": {"doubts": ["Defects add very much in this crystal, as they do in semimetals. The value is only the slope at vanishing concentration, with the pure, cold crystal's Fermi level. A whole at.% would shift and blur the bands, and may add far less, as it may at room temperature."]}}], "off its composition": {"about": "The host's chemical potentials are those of dilute vacancies and antisites (and of any self-interstitials that were calculated) at a low temperature. An excess is held by the commonest of them, as long as that has under 2% of its sites at 400 °C. Near that limit, or near a switch, several defects share it. In our tests the given value was then up to 45% off at that limit, and up to severalfold or more at a switch. No second phase is allowed for, so a real compound may not get that far off its composition.", "energies of formation at the exact composition, eV": {"Al begun between the sites, with a host atom displaced": {"r²SCAN": 4.67, "PBEsol": 4.45, "RPBE": 4.28}, "W begun between the sites, with a host atom displaced": {"r²SCAN": 6.2, "PBEsol": 5.83, "RPBE": 5.65}, "a vacancy on the Al site 2b": {"r²SCAN": 1.77, "PBEsol": 1.76, "RPBE": 1.56}, "a vacancy on the Al site 2d": {"r²SCAN": 1.95, "PBEsol": 1.91, "RPBE": 1.73}, "a vacancy on the Al site 6g": {"r²SCAN": 1.55, "PBEsol": 1.54, "RPBE": 1.38}, "a vacancy on the W site": {"r²SCAN": 2.18, "PBEsol": 2.14, "RPBE": 1.94}, "Al on the W site": {"r²SCAN": 1.55, "PBEsol": 1.47, "RPBE": 1.38}, "W on the Al site 2b": {"r²SCAN": 1.64, "PBEsol": 1.47, "RPBE": 1.5}, "W on the Al site 2d": {"r²SCAN": 1.86, "PBEsol": 1.65, "RPBE": 1.66}, "W on the Al site 6g": {"r²SCAN": 2.09, "PBEsol": 1.91, "RPBE": 1.89}}, "an excess of Al": {"is held by": {"r²SCAN": "Al on the W site", "PBEsol": "Al on the W site", "RPBE": "Al on the W site"}, "added resistivity in the dilute limit, µΩ·cm for each at.% more Al": {"r²SCAN": 111.0, "PBEsol": 111.0, "RPBE": 114.0}, "doubt": "Defects add very much in this crystal, as they do in semimetals. The value is only the slope at vanishing concentration, with the pure, cold crystal's Fermi level. A whole at.% would shift and blur the bands, and may add far less, as it may at room temperature."}, "the switch for W": "As the excess grows another defect takes it over, unless a second phase forms first. In equilibrium at 400 °C, with no vibrations, the fraction of their sites that each has at that switch is about 3e-12 in r²SCAN and 7e-11 in RPBE. In PBEsol there's none while they're dilute.", "an excess of W, below the switch": {"is held by": {"r²SCAN": "a vacancy on the Al site 6g", "PBEsol": "W on the Al site 2b", "RPBE": "a vacancy on the Al site 6g"}, "added resistivity in the dilute limit, µΩ·cm for each at.% more W": {"r²SCAN": 69.0, "PBEsol": 55.3, "RPBE": 69.0}, "doubt": "Defects add very much in this crystal, as they do in semimetals. The value is only the slope at vanishing concentration, with the pure, cold crystal's Fermi level. A whole at.% would shift and blur the bands, and may add far less, as it may at room temperature."}, "an excess of W, above the switch": {"is held by": {"r²SCAN": "W on the Al site 2b", "PBEsol": "W on the Al site 2b", "RPBE": "W on the Al site 2b"}, "added resistivity in the dilute limit, µΩ·cm for each at.% more W": {"r²SCAN": 53.5, "PBEsol": 55.3, "RPBE": 55.4}, "doubt": "Defects add very much in this crystal, as they do in semimetals. The value is only the slope at vanishing concentration, with the pure, cold crystal's Fermi level. A whole at.% would shift and blur the bands, and may add far less, as it may at room temperature."}}, "series": ["The resistivity of compounds for wiring that are off their composition (those whose own defects typically add over 60 µΩ·cm per at.%)", "The resistivity of self-interstitials in conductors for wiring (those whose own defects typically add over 60 µΩ·cm per at.%)", "The resistivity of vacancies in conductors for wiring (those whose own defects typically add over 60 µΩ·cm per at.%)", "The resistivity of antisites in conductors for wiring (those whose own defects typically add over 60 µΩ·cm per at.%)"], "structures, in r²SCAN": {"crystal": {"primitive vectors, Å": [[4.869, 0.0, 0.0], [-2.4345, 4.2167, 0.0], [0.0, 0.0, 8.8346]], "atoms, Å": ["Al 0 0 6.6259", "Al 0 0 2.2086", "Al 0 2.8111 6.6259", "Al 2.4345 1.4056 2.2086", "Al 0.8212 1.4223 0", "Al -0.8212 1.4223 4.4173", "Al 1.6423 0 4.4173", "Al 3.2267 0 0", "Al -1.6133 2.7944 0", "Al 1.6133 2.7944 4.4173", "W 0 2.8111 2.2086", "W 2.4345 1.4056 6.6259"], "supercell, in primitive vectors": [[3, 0, 0], [0, 3, 0], [0, 0, 2]]}, "Al begun between the sites, with a host atom displaced": {"place in the crystal, Å": [0.913, 0.859, 0.217], "nearest atoms, from there": ["Al 0 0 0", "Al 0.145 2.28 -0.603", "Al -0.098 -2.491 -0.219", "Al -0.986 -0.943 2.138", "Al 2.425 -0.927 -0.238", "Al 1.574 0.553 2.023", "Al -2.561 -0.888 -0.197", "Al -0.936 -0.896 -2.407", "W 1.48 0.581 -2.341", "W -0.88 1.93 1.94", "Al -2.477 1.906 -0.255", "Al 2.586 1.877 -0.21", "W 1.501 -2.236 1.962", "Al -1.08 1.872 -2.624", "Al 1.505 -2.266 -2.423", "Al -3.334 0.542 1.989", "Al 1.585 3.299 2.023", "W -3.375 0.51 -2.44", "Al -0.927 -3.714 2.009", "Al 0.742 -0.859 4.216", "Al 2.363 -3.682 -0.215", "Al 0.144 4.424 0.173", "Al -2.515 -3.671 -0.216", "Al 1.585 3.407 -2.454", "W -0.915 -3.705 -2.442", "W -3.362 -2.295 2.004", "Al 3.979 -0.85 2.016"]}, "W begun between the sites, with a host atom displaced": {"place in the crystal, Å": [-1.066, 3.325, 0.102], "nearest atoms, from there": ["W 0 0 0", "Al -2.123 -1.009 0.105", "Al 2.186 1.075 -0.096", "Al -0.535 2.484 -0.076", "W 1.177 -0.525 2.216", "Al 1.12 -0.53 -2.279", "Al 1.914 -1.846 -0.109", "Al -1.397 0.912 2.096", "Al -1.353 0.855 -2.197", "Al -1.242 -1.938 2.213", "Al -0.568 -3.184 -0.089", "Al 1.043 2.264 2.089", "Al -3.099 1.202 -0.081", "W -1.459 -1.967 -2.332", "W 1.071 2.285 -2.287", "Al 1.122 -3.326 2.139", "Al 1.055 -3.317 -2.309", "Al 1.917 3.769 -0.125", "Al 3.586 0.875 2.187", "Al 3.564 0.89 -2.359", "W -3.838 -0.509 2.063", "Al 4.365 -0.521 -0.097", "Al 0.283 0.892 4.345", "Al -3.797 -0.379 -2.346", "W -1.392 3.737 2.133", "Al -3.894 -2.241 -0.607", "Al 3.544 -1.91 2.124"]}, "a vacancy on the Al site 2b": {"place in the crystal, Å": [0.0, 0.0, 6.626], "nearest atoms, from there": ["Al -0.797 1.375 -2.118", "Al 1.589 0.003 -2.118", "Al 0.797 1.375 2.118", "Al 0.792 -1.378 2.118", "Al -1.589 0.003 2.118", "Al -0.792 -1.378 -2.118", "Al 0 2.729 0", "Al 2.363 -1.364 0", "Al -2.363 -1.364 0", "W 2.527 1.459 0", "W -2.527 1.459 0", "W 0 -2.917 0", "Al 1.608 2.778 -2.194", "Al 3.21 0.003 2.194", "Al -1.608 2.778 2.194", "Al 1.602 -2.781 -2.194", "Al -3.21 0.003 -2.194", "Al -1.602 -2.781 2.194", "Al 0 0 -4.356", "Al 0 0 4.356", "Al -0.79 4.191 -2.195", "Al 0.79 4.191 2.195", "Al 4.024 -1.411 -2.195", "Al 3.234 -2.779 2.195", "Al -3.234 -2.779 -2.195", "Al -4.024 -1.411 2.195"]}, "a vacancy on the Al site 2d": {"place in the crystal, Å": [0.0, 2.811, 6.626], "nearest atoms, from there": ["Al -0.82 -1.352 -2.124", "Al 1.581 -0.034 -2.124", "Al 0.82 -1.352 2.124", "Al -1.581 -0.034 2.124", "Al -0.761 1.386 -2.124", "Al 0.761 1.386 2.124", "Al 0 -2.706 0", "Al -2.343 1.353 0", "Al 2.343 1.353 0", "W 2.526 -1.459 0", "W 0 2.917 0", "W -2.526 -1.459 0", "Al 1.643 -2.806 -2.19", "Al -1.608 2.826 2.19", "Al 3.251 -0.02 2.19", "Al 1.608 2.826 -2.19", "Al -3.251 -0.02 -2.19", "Al -1.643 -2.806 2.19", "W 0 0 -4.384", "W 0 0 4.384", "Al -3.235 2.82 -2.192", "Al 0.824 -4.212 2.192", "Al 4.06 1.392 -2.192", "Al 3.235 2.82 2.192", "Al -4.06 1.392 2.192", "Al -0.824 -4.212 -2.192"]}, "a vacancy on the Al site 6g": {"place in the crystal, Å": [0.821, 1.422, 0.0], "nearest atoms, from there": ["Al -0.807 -1.339 2.103", "Al -0.756 -1.368 -2.103", "Al 1.52 0.009 2.154", "Al -0.752 1.321 -2.154", "Al 2.284 -1.367 -0.021", "Al -2.326 1.294 0.021", "Al -0.033 2.692 0.022", "Al 2.347 1.318 -0.022", "Al -0.023 -2.833 0", "Al -2.442 -1.436 0", "W -0.854 1.44 2.289", "W 1.674 -0.019 -2.289", "Al 1.595 2.783 2.201", "Al 1.613 2.773 -2.201", "W 1.603 -2.819 2.205", "W -3.243 -0.021 -2.205", "Al 1.607 -2.819 -2.211", "Al -3.245 -0.018 2.211", "Al 0.801 -1.41 4.402", "Al -1.622 -0.011 -4.402", "Al 0.788 1.384 4.432", "Al 0.804 1.374 -4.432", "Al -1.65 -0.006 4.422", "Al 0.819 -1.432 -4.422", "Al -3.222 2.765 -2.177", "Al 4.005 -1.408 2.177"]}, "a vacancy on the W site": {"place in the crystal, Å": [0.0, 2.811, 2.209], "nearest atoms, from there": ["Al 0.828 -1.348 -2.195", "Al -0.828 -1.348 2.195", "Al -1.582 -0.043 -2.195", "Al 1.582 -0.043 2.195", "Al -0.754 1.391 2.195", "Al 0.754 1.391 -2.195", "Al 0 -2.852 0", "Al -2.47 1.426 0", "Al 2.47 1.426 0", "Al 2.472 -1.427 0", "Al 0 2.854 0", "Al -2.472 -1.427 0", "Al 1.62 -2.762 2.196", "Al -1.582 2.784 -2.196", "Al 3.202 -0.022 -2.196", "Al 1.582 2.784 2.196", "Al -1.62 -2.762 -2.196", "Al -3.202 -0.022 2.196", "Al 0 0 4.381", "Al 0 0 -4.381", "Al 3.227 -2.822 -2.225", "Al -0.831 4.205 2.225", "Al 4.057 -1.383 2.225", "Al 0.831 4.205 -2.225", "Al -4.057 -1.383 -2.225", "Al -3.227 -2.822 2.225"]}, "Al on the W site": {"place in the crystal, Å": [0.0, 2.811, 2.209], "nearest atoms, from there": ["Al 0 0 0", "Al 0.839 -1.387 -2.25", "Al -0.839 -1.387 2.25", "Al -1.621 -0.033 -2.25", "Al 1.621 -0.033 2.25", "Al -0.782 1.42 2.25", "Al 0.782 1.42 -2.25", "Al 2.487 -1.436 0", "Al 0 2.872 0", "Al -2.487 -1.436 0", "Al 0 -2.892 0", "Al -2.504 1.446 0", "Al 2.504 1.446 0", "Al 1.627 -2.78 2.212", "Al -1.594 2.799 -2.212", "Al 3.221 -0.019 -2.212", "Al 1.594 2.799 2.212", "Al -1.627 -2.78 -2.212", "Al -3.221 -0.019 2.212", "Al 0 0 4.41", "Al 0 0 -4.41", "Al 3.236 -2.829 -2.232", "Al -0.832 4.217 2.232", "Al 4.068 -1.388 2.232", "Al 0.832 4.217 -2.232", "Al -4.068 -1.388 -2.232", "Al -3.236 -2.829 2.232"]}, "W on the Al site 2b": {"place in the crystal, Å": [0.0, 0.0, 6.626], "nearest atoms, from there": ["W 0 0 0", "Al -0.818 1.429 -2.205", "Al 1.647 -0.006 -2.205", "Al 0.818 1.429 2.205", "Al 0.829 -1.423 2.205", "Al -1.647 -0.006 2.205", "Al -0.829 -1.423 -2.205", "W 2.441 1.409 0", "W -2.441 1.409 0", "W 0 -2.819 0", "Al 0 2.827 0", "Al 2.448 -1.413 0", "Al -2.448 -1.413 0", "Al 1.631 2.812 -2.225", "Al 3.25 0.006 2.225", "Al -1.631 2.812 2.225", "Al 1.62 -2.818 -2.225", "Al -3.25 0.006 -2.225", "Al -1.62 -2.818 2.225", "Al 0 0 -4.465", "Al 0 0 4.465", "Al 4.047 1.416 -2.204", "Al 3.25 2.797 2.204", "Al -3.25 2.797 -2.204", "Al -4.047 1.416 2.204", "Al -0.797 -4.213 -2.204", "Al 0.797 -4.213 2.204"]}, "W on the Al site 2d": {"place in the crystal, Å": [0.0, 2.811, 6.626], "nearest atoms, from there": ["W 0 0 0", "Al -0.785 -1.371 -2.219", "Al 1.58 0.006 -2.219", "Al 0.785 -1.371 2.219", "Al -1.58 0.006 2.219", "Al -0.795 1.365 -2.219", "Al 0.795 1.365 2.219", "W 2.394 -1.382 0", "W 0 2.765 0", "W -2.394 -1.382 0", "Al 0 -2.816 0", "Al -2.438 1.408 0", "Al 2.438 1.408 0", "Al 1.652 -2.823 -2.227", "Al -1.619 2.842 2.227", "Al 3.27 -0.019 2.227", "Al 1.619 2.842 -2.227", "Al -3.27 -0.019 -2.227", "Al -1.652 -2.823 2.227", "W 0 0 -4.463", "W 0 0 4.463", "Al 3.209 -2.804 2.211", "Al -0.824 4.182 -2.211", "Al 4.033 -1.377 -2.211", "Al 0.824 4.182 2.211", "Al -3.209 -2.804 -2.211", "Al -4.033 -1.377 2.211"]}, "W on the Al site 6g": {"place in the crystal, Å": [0.821, 1.422, 0.0], "nearest atoms, from there": ["W -0.17 -0.028 0.141", "Al -0.746 1.369 -2.149", "Al 2.311 1.33 -0.015", "Al 2.326 -1.394 -0.054", "Al 1.606 -0.004 2.197", "Al -0.751 -1.438 -2.191", "Al -0.032 2.765 -0.007", "W -0.831 1.391 2.255", "Al -2.464 1.391 0.029", "Al -0.887 -1.467 2.255", "Al -0.008 -2.843 -0.031", "Al -2.473 -1.422 0.059", "W 1.683 -0.029 -2.312", "W -3.216 -0.022 -2.173", "W 1.59 -2.808 2.183", "Al 1.64 2.797 -2.227", "Al 1.614 2.818 2.228", "Al 1.637 -2.848 -2.24", "Al -3.302 -0.023 2.245", "Al -1.608 -0.003 -4.395", "Al 0.811 -1.409 4.415", "Al 0.807 1.375 -4.427", "Al 0.796 1.373 4.434", "Al 0.839 -1.433 -4.432", "Al -1.66 0.01 4.442", "Al 4.019 -1.41 2.18", "W 4.026 1.397 2.201"]}}, "run_times": ["r²SCAN relaxation of the perfect crystal (12 atoms): 27 s on 8 vCPUs (AMD EPYC).", "r²SCAN relaxations from several starts, without symmetry, in the DFT code, 10 runs (95 to 97 atoms): 403 to 2,954 s each on 16 vCPUs (AMD EPYC).", "r²SCAN relaxation, 12 runs (215 to 217 atoms): 217 to 1,126 s each on 16 vCPUs (AMD EPYC).", "r²SCAN search for lower electronic states in the DFT code, in which at least one calculation stopped for want of memory: 660 s on 16 vCPUs (AMD EPYC).", "r²SCAN search for lower electronic states in the DFT code (97 atoms): 25 s on one H200.", "PBEsol stresses of the perfect crystal, for its volume, in the DFT code (12 atoms): 53 s on 8 vCPUs (AMD EPYC).", "PBEsol search for lower electronic states in the DFT code, 9 runs (95 to 97 atoms): 168 to 407 s each on 16 vCPUs (AMD EPYC).", "RPBE stresses of the perfect crystal, for its volume, in the DFT code (12 atoms): 53 s on 8 vCPUs (AMD EPYC).", "RPBE search for lower electronic states in the DFT code, in which at least one calculation stopped for want of memory: 428 s on 16 vCPUs (Intel Xeon).", "RPBE search for lower electronic states in the DFT code (97 atoms): 19 s on one H200.", "r²SCAN residual resistivity in the DFT code, 28 runs (95 to 217 atoms): 134 to 684 s each on 16 vCPUs (AMD EPYC).", "PBEsol residual resistivity in the DFT code, 9 runs (215 to 217 atoms): 251 to 710 s each on 16 vCPUs (AMD EPYC).", "RPBE residual resistivity in the DFT code, 10 runs (215 to 217 atoms): 268 to 560 s each on 16 vCPUs (AMD EPYC).", "LAK stresses of the perfect crystal, for its volume, in the DFT code (12 atoms): 88 s on 8 vCPUs (Intel Xeon).", "LAK residual resistivity in the DFT code, 10 runs (215 to 217 atoms): 353 to 613 s each on 16 vCPUs (AMD EPYC).", "r²SCAN+SOC residual resistivity in the DFT code, in which at least one calculation stopped for want of memory, 10 runs: 4 to 716 s each on 16 vCPUs (AMD EPYC).", "r²SCAN+SOC residual resistivity in the DFT code, 10 runs (95 to 97 atoms): 36 to 100 s each on one H200.", "r²SCAN single point on the perfect supercell in the DFT code, 2 runs (96 to 216 atoms): 33 to 43 s each on 16 vCPUs (AMD EPYC).", "PBEsol single point on the perfect supercell in the DFT code (216 atoms): 43 s on 16 vCPUs (AMD EPYC).", "RPBE single point on the perfect supercell in the DFT code (216 atoms): 62 s on 16 vCPUs (AMD EPYC).", "r²SCAN stresses of the perfect crystal, for its volume, in the DFT code (12 atoms): 86 s on 8 vCPUs (Intel Xeon).", "r²SCAN search for lower electronic states in the DFT code, 9 runs (95 to 97 atoms): 389 to 933 s each on 16 vCPUs (AMD EPYC).", "PBEsol search for lower electronic states in the DFT code, in which at least one calculation stopped for want of memory: 352 s on 16 vCPUs (AMD EPYC).", "PBEsol search for lower electronic states in the DFT code (97 atoms): 20 s on one H200.", "RPBE search for lower electronic states in the DFT code, 9 runs (95 to 97 atoms): 169 to 475 s each on 16 vCPUs (AMD EPYC).", "PBEsol residual resistivity in the DFT code, in which at least one calculation stopped for want of memory: 305 s on 16 vCPUs (AMD EPYC).", "PBEsol residual resistivity in the DFT code (216 atoms): 21 s on one H200."]}